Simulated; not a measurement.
{"formula": "HoH3", "space_group": "P-3c1", "property": "phonon spectrum", "method": {"name": "harmonic phonons by finite displacements in r²SCAN", "program": "Our DFT code for the forces and phonopy 4.13 for the interpolation, with our own scripts for the force constants and sums", "known_error": "In our tests of r²SCAN, 11 of 136 crystals with a measured structure had an imaginary mode, and in 7 crystals whose lowest mode was at 20i to 73i cm⁻¹, VASP's lay within 9 cm⁻¹ of it."}, "notes": ["The force constants are from frozen waves at 4 distinct wavevectors, on a superlattice that is at least 12 Å across. The softest waves were calculated again with more k-points.", "The electrons are smeared by 0.15 eV, which weakens any anomaly that comes from the Fermi surface.", "The zone's boundary is listed only where a wave doubles the cell.", "In a metal an imaginary mode can depend on the functional: in our test on a compound without moments, one of about 70i cm⁻¹ in r²SCAN was a real 75 in PBEsol.", "The k-points can move a metal's low modes far: in our tests a denser mesh raised one by half in one metal, and made a large imaginary one real in another.", "The dispersion's lines are in the reciprocal axes of the conventional cell, and run from Γ up to the wave that doubles the primitive cell. A point with * is interpolated, which is least sure for the lowest branches, and can make a real mode imaginary.", "A negative frequency is an imaginary one.", "Our tests of these vibrations against measurement had no crystal with a partly filled 4f shell in the core.", "The remaining notes are on the crystal's structure and ground state.", "Ho is calculated as trivalent, with its 4f electrons held in the core, so their moment and levels are left out. Its PAW file is pslibrary's, regenerated with an added f projector that was set by agreement with VASP."], "caution": "Some of these results are doubtful; see the notes after them.", "values": {"has_imaginary_modes": true, "most_imaginary_frequency_cm-1": -255, "most_imaginary_at": "Γ", "highest_frequency_cm-1": 1449, "optical_frequencies_at_gamma_cm-1": [-255, -158, 76, 77, 77, 116, 116, 118, 118, 142, 143, 144, 144, 149, 149, 205, 217, 300, 587, 607, 618, 631, 631, 647, 706, 706, 725, 725, 741, 784, 784, 806, 819, 899, 908, 908, 918, 918, 954, 954, 1022, 1022, 1042, 1052, 1058, 1058, 1063, 1067, 1103, 1103, 1135, 1279, 1279, 1283, 1283, 1326, 1326, 1333, 1333, 1343, 1343, 1356, 1356, 1363, 1363, 1413, 1413, 1416, 1416], "frequencies_at_zone_boundary_cm-1": {"A": [-152, -152, 54, 54, 54, 54, 105, 105, 105, 105, 105, 105, 137, 137, 156, 156, 156, 156, 210, 210, 519, 519, 665, 665, 665, 665, 674, 674, 731, 731, 759, 759, 759, 759, 768, 768, 938, 938, 938, 938, 991, 991, 991, 991, 1036, 1036, 1061, 1061, 1167, 1167, 1167, 1167, 1218, 1218, 1218, 1218, 1226, 1226, 1294, 1294, 1337, 1337, 1337, 1337, 1361, 1361, 1361, 1361, 1412, 1412, 1412, 1412], "M": [68, 74, 79, 87, 90, 99, 100, 102, 103, 131, 132, 134, 135, 136, 138, 139, 163, 176, 338, 385, 490, 531, 606, 613, 626, 649, 683, 730, 737, 744, 763, 765, 774, 806, 815, 851, 879, 916, 926, 963, 973, 999, 1008, 1011, 1031, 1045, 1045, 1053, 1064, 1071, 1081, 1125, 1135, 1142, 1264, 1277, 1282, 1300, 1313, 1315, 1329, 1332, 1344, 1346, 1347, 1353, 1398, 1409, 1419, 1424, 1430, 1444], "L": [85, 85, 92, 92, 99, 99, 103, 103, 104, 104, 114, 114, 143, 143, 143, 143, 173, 173, 391, 391, 539, 539, 566, 566, 679, 679, 697, 697, 709, 709, 783, 783, 814, 814, 821, 821, 967, 967, 980, 980, 995, 995, 996, 996, 1023, 1023, 1034, 1034, 1182, 1182, 1185, 1185, 1197, 1197, 1226, 1226, 1233, 1233, 1236, 1236, 1330, 1330, 1345, 1345, 1351, 1351, 1402, 1402, 1421, 1421, 1428, 1428]}, "dispersion_cm-1": {"(ζ, 0, 0)": {"ζ = 0": [-255, -158, 0, 0, 0, 77, 77, 77, 116, 116, 118, 118, 142, 143, 144, 144, 149, 149, 205, 217, 300, 587, 607, 618, 631, 631, 647, 706, 706, 725, 725, 741, 784, 784, 806, 819, 899, 908, 908, 918, 918, 954, 954, 1022, 1022, 1042, 1052, 1058, 1058, 1063, 1067, 1103, 1103, 1135, 1279, 1279, 1283, 1283, 1325, 1326, 1333, 1333, 1343, 1343, 1356, 1356, 1363, 1363, 1413, 1413, 1416, 1416], "ζ = 1/4*": [36, 42, 52, 57, 76, 88, 93, 100, 104, 105, 118, 129, 130, 135, 146, 150, 156, 162, 253, 309, 346, 591, 596, 613, 635, 655, 662, 707, 719, 743, 746, 765, 789, 803, 807, 813, 886, 914, 923, 938, 957, 968, 979, 1024, 1028, 1037, 1048, 1049, 1062, 1065, 1070, 1113, 1118, 1138, 1265, 1274, 1294, 1300, 1303, 1320, 1332, 1335, 1338, 1342, 1358, 1359, 1378, 1380, 1413, 1414, 1430, 1443], "ζ = 1/2": [68, 74, 79, 87, 90, 99, 100, 102, 103, 131, 132, 134, 135, 136, 138, 139, 163, 176, 338, 385, 490, 531, 606, 613, 626, 649, 683, 730, 737, 744, 763, 765, 774, 806, 815, 851, 879, 916, 926, 963, 973, 999, 1008, 1011, 1031, 1045, 1045, 1053, 1064, 1071, 1081, 1125, 1135, 1142, 1264, 1277, 1282, 1300, 1313, 1315, 1329, 1332, 1344, 1346, 1347, 1353, 1398, 1409, 1419, 1424, 1430, 1444]}, "(ζ, ζ, 0)": {"ζ = 0": [-255, -158, 0, 0, 0, 77, 77, 77, 116, 116, 118, 118, 142, 143, 144, 144, 149, 149, 205, 217, 300, 587, 607, 618, 631, 631, 647, 706, 706, 725, 725, 741, 784, 784, 806, 819, 899, 908, 908, 918, 918, 954, 954, 1022, 1022, 1042, 1052, 1058, 1058, 1063, 1067, 1103, 1103, 1135, 1279, 1279, 1283, 1283, 1325, 1326, 1333, 1333, 1343, 1343, 1356, 1356, 1363, 1363, 1413, 1413, 1416, 1416], "ζ = 1/3*": [78, 78, 80, 87, 92, 92, 95, 98, 98, 133, 133, 135, 142, 142, 142, 157, 157, 159, 357, 436, 503, 503, 622, 622, 650, 650, 662, 723, 731, 731, 753, 753, 806, 809, 858, 858, 876, 922, 922, 979, 979, 983, 998, 998, 1030, 1048, 1053, 1053, 1062, 1073, 1073, 1122, 1147, 1147, 1271, 1271, 1279, 1308, 1315, 1315, 1327, 1341, 1341, 1344, 1354, 1354, 1394, 1418, 1419, 1419, 1440, 1440], "ζ = 1/2": [68, 74, 79, 87, 90, 99, 100, 102, 103, 131, 132, 134, 135, 136, 138, 139, 163, 176, 338, 385, 490, 531, 606, 613, 626, 649, 683, 730, 737, 744, 763, 765, 774, 806, 815, 851, 879, 916, 926, 963, 973, 999, 1008, 1011, 1031, 1045, 1045, 1053, 1064, 1071, 1081, 1125, 1135, 1142, 1264, 1277, 1282, 1300, 1313, 1315, 1329, 1332, 1344, 1346, 1347, 1353, 1398, 1409, 1419, 1424, 1430, 1444]}, "(0, 0, ζ)": {"ζ = 0": [-255, -158, 0, 0, 0, 77, 77, 77, 116, 116, 118, 118, 142, 143, 144, 144, 149, 149, 205, 217, 300, 587, 607, 618, 631, 631, 647, 706, 706, 725, 725, 741, 784, 784, 806, 819, 899, 908, 908, 918, 918, 954, 954, 1022, 1022, 1042, 1052, 1058, 1058, 1063, 1067, 1103, 1103, 1135, 1279, 1279, 1283, 1283, 1325, 1326, 1333, 1333, 1343, 1343, 1356, 1356, 1363, 1363, 1413, 1413, 1416, 1416], "ζ = 1/4*": [-191, -155, 29, 29, 64, 71, 71, 107, 110, 110, 111, 111, 136, 141, 150, 150, 153, 153, 205, 216, 400, 562, 637, 643, 643, 650, 673, 689, 689, 736, 740, 740, 775, 777, 777, 827, 921, 921, 942, 942, 956, 956, 985, 1013, 1013, 1047, 1048, 1070, 1097, 1097, 1106, 1126, 1126, 1165, 1258, 1258, 1264, 1264, 1311, 1335, 1335, 1340, 1341, 1341, 1358, 1358, 1363, 1363, 1412, 1412, 1415, 1415], "ζ = 1/2": [-152, -152, 54, 54, 54, 54, 105, 105, 105, 105, 105, 105, 137, 137, 156, 156, 156, 156, 210, 210, 519, 519, 665, 665, 665, 665, 674, 674, 731, 731, 759, 759, 759, 759, 768, 768, 938, 938, 938, 938, 991, 991, 991, 991, 1036, 1036, 1061, 1061, 1167, 1167, 1167, 1167, 1218, 1218, 1218, 1218, 1226, 1226, 1294, 1294, 1337, 1337, 1337, 1337, 1361, 1361, 1361, 1361, 1412, 1412, 1412, 1412]}}, "density_of_states": {"bin_width_cm-1": 100, "percent_of_modes": [9, 15, 1, 2, 1, 3, 6, 8, 4, 9, 9, 6, 7, 12, 6], "percent_imaginary": 0.4}, "mean_frequency_cm-1": null, "zero_point_energy_meV_per_atom": null, "vibrational_entropy_J_per_K_mol_atoms": null, "isochoric_heat_capacity_J_per_K_mol_atoms": null}, "structure": {"cell": {"a": 6.264, "c": 6.54}, "sites": [["Ho", "6f", 0.3373, 0, 0.25], ["H", "2a", 0, 0, 0.25], ["H", "4d", "1/3", "2/3", 0.1877], ["H", "12g", 0.0317, 0.3526, 0.9092]], "relaxed_in": "r²SCAN", "starting_structure": "a measured one, of the deuterated compound, from the Crystallography Open Database"}, "ground_state": {"method": "r²SCAN", "program": "our DFT code", "energy_above_hull_meV_per_atom": 0, "magnetic_order_without_4f_moments": "none"}, "notes_on_the_results": {"notes": ["There are imaginary modes at 2 of the 4 wavevectors that were calculated. The lowest calculated mode is 255i cm⁻¹ at Γ. It has 76% of its kinetic energy on H and 24% on Ho, and moves the atoms mostly perpendicular to c. H moves furthest. So the crystal, as calculated, would distort at 0 K, unless zero-point motion prevents it. Heat can make such a structure stable, which harmonic phonons can't show.", "The sums over the modes don't count as values, since they need every mode to be real. With every imaginary mode, which is 0.4% of all, taken as a real one of the same size, the sums over the zone give a mean frequency of 788 cm⁻¹, a zero-point energy of 146.5 meV per atom, and at 298 K an entropy of 12.1 and a heat capacity of 10.5 J/(K·mol of atoms). The lowest gap in the spectrum runs from 176 to 205 cm⁻¹.", "It's calculated as a metal, without LO–TO splitting, so if the real crystal has a gap, the top of each band of modes may be too low.", "The remaining notes are on the crystal's structure and ground state.", "The ground state's bands, in r²SCAN, touch or overlap only slightly, and that functional can close a real gap."]}, "run_times": {"this_property": ["Our DFT code, r²SCAN single point, 79 runs: from 12 s (24 atoms, 8×8×8 k-mesh) to 5.0 min (48 atoms, 540 k-points) on 16 vCPUs, summing to 2.1 h.", "phonopy, phonon spectrum and thermal properties from given force constants (24 atoms): 4 s on 4 vCPUs (Intel Xeon).", "phonopy, phonon density of states from given force constants (24 atoms): 2 s on 4 vCPUs (Intel Xeon).", "phonopy, phonon dispersion from given force constants (24 atoms): 2 s on 4 vCPUs (Intel Xeon).", "Together these used 34 vCPU-hours."]}}